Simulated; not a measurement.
{"formula": "Mg2MoRh5B2", "space_group": "P4/mbm", "property": "optical response and colour of a metal", "method": {"name": "r²SCAN", "program": "dft", "known_error": "In our tests on 21 metals, its reflectance near 633 nm missed the measured one by 4 percentage points in the median, but by 19 to 28 in copper, TiN and AuAl₂, and in an earlier test by 38 in VN."}, "notes": ["The spectrum is that of independent particles, without local fields or spin–orbit coupling. The free electrons' damping isn't calculated, but taken as 0.1 eV. The transitions between bands are smeared by 0.1 eV, and their lifetimes, which would smooth peaks and dips, are left out.", "A reflectance is a flat surface's at normal incidence, and the colour is that of its mirror reflection in daylight. They and ε are means over polarisations. The film is free-standing and has that mean ε, and the sunlight is AM1.5G. The sphere is far smaller than the wavelength, and a value for a range is a mean over photon energy. The dip is the lowest clear local minimum from 390 to 750 nm, and its place is only rough.", "The lowest plasmon is taken as the first energy at which ε₁ rises through zero with an ε₂ under 2, or under 5 if that zero is sharp. The strongest peak of energy loss can lie far higher. Over 8 eV ε₁ often grazes zero, so the plasmon can be many eV wide, and another zero could have counted. Its energy hasn't been tested against measurement."], "structure": {"cell": {"a": 9.54, "c": 2.884}, "sites": [["Mg", "4g", 0.1776, 0.6776, 0], ["Mo", "2a", 0, 0, 0], ["Rh", "2c", 0, 0.5, 0.5], ["Rh", "8j", 0.0712, 0.2211, 0.5], ["B", "4g", 0.3787, 0.8787, 0]], "relaxed_in": "r²SCAN", "starting_structure": "a calculated one from the Alexandria database"}, "values": {"unscreened_plasma_energy_of_free_electrons_eV": 3.63, "least_unscreened_plasma_energy_over_polarisations_eV": 2.73, "polarisation_of_plasmon_and_onset": "along c", "lowest_plasmon_eV": 16.66, "interband_onset_eV": null, "reflectance_percent": {"450 nm": 56, "550 nm": 50, "633 nm": 49, "650 nm": 49}, "permittivity_at_633_nm": {"ε1": 7.4, "ε2": 19}, "dip_in_reflectance": {"wavelength_nm": 620, "reflectance_percent": 49}, "interband_ε2": {"0.5 eV": 55, "0.75 eV": 37, "1 eV": 34, "1.25 eV": 27, "1.5 eV": 21, "2 eV": 19, "3 eV": 19, "5 eV": 8.4}, "colour_CIELAB": {"L*": 77, "a*": -1, "b*": -4, "C*": 4}, "sunlight_absorbed_by_an_opaque_piece_percent": 44, "daylight_through_a_10_nm_film_percent": 20, "width_of_hyperbolic_range_eV": 0.0, "absorption_of_a_small_sphere_in_water_um2_per_um3": {"400 to 700 nm": 11, "700 to 1350 nm": 5.3}, "mean_interband_ε2_from_800_to_2500_nm": 33}, "ground_state": {"method": "r²SCAN", "program": "dft", "energy_above_hull_meV_per_atom": 51, "magnetic_order": "none"}, "notes_on_the_results": {"notes": ["The free electrons' plasma energy is 3.63 eV (2.7 across c and 5.0 along c). The plasmon is given for light polarised along c, where the crystal conducts best. That polarisation's ε₁ first rises through zero at 1.77 eV, but with an ε₂ of 20 that is too damped to count as a plasmon. The lowest zero that is sharp, or has little loss, is the plasmon at 16.66 eV.", "Up to 8 eV, the mean ε₂ of the transitions between bands has a local peak of 25 at 2.5 eV. For light polarised along c, the ε₂ of the transitions between bands is already over 1 at 0.3 eV, the lowest energy that is looked at, so no onset is given. A clear window, in which it stays under 1 just above the plasmon, is looked for only where the plasmon lies under 5 eV.", "The absorption of a small sphere of it in water has no strong, clear peak between 0.5 and 5 eV, but rises to 64 μm² per μm³ by 5 eV. The sphere's plasmon needs ε₁ near −3.5 and a small ε₂.", "From 0.45 eV to 1.77 eV, ε₁ is negative for one polarisation and positive for another, and that is the widest of several such stretches. But to count as hyperbolic it has to be larger in size than ε₂ in both, and no such range is 0.05 eV wide. Within that stretch it comes nearest at 0.92 eV, where ε is 9.6 + 37i across c and −21 + 36i along c."]}, "run_times": {"this_property": ["r²SCAN single point with independent-particle optics (20 atoms, 256 k-points, 272 bands, k·p interpolation between the k-points): 9.3 min on 4 vCPUs (Intel Xeon)."]}}